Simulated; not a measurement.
{"material": "amorphous SiO₂/largely crystalline HfO₂ with an oxide layer of 75% Ge and 25% Mg", "family": "dipole layers between amorphous silica and largely crystalline hafnia", "design": {"dopant": "Mg", "codopant": "Ge", "share": 75}, "added_cations_1e14_per_cm2": {"Ge": 5.44, "Mg": 1.81}, "method": "Learned potentials made this structure. NEP89 quenched the two films, and PET-MAD relaxed them, and then, with every mass set to 25 u, melted the middle of the stack at 5000 K, held it at 3200 K for 4.5 ps, cooled it to 1400 K in 9 ps and then to 100 K, and relaxed it. r²SCAN at 500 eV (PAW, Γ point, dipole correction) then relaxed it for up to 12 steps, towards 0.12 eV/Å. Atoms tagged 0 stayed where the potentials put them, and those tagged 2 moved as one body. The undoped stacks' and crystalline oxides' values were calculated beforehand in the DFT code, with the same PAW files. A threshold shift is the vacuum step of a blank, which is the same stack with a layer of HfO₂, less this stack's.", "check_against_measurements": "This method missed its check: for six elements, differences between mean shifts were 0.32 V off, where 0.25 was allowed and predicting no change gives 0.44. That supports a large change's direction, and not its size. The other quantities are unchecked. No measured shift was compared for Ge.", "limits": "There is no silicon channel, gate metal or fixed charge, and the layer was put at the interface by hand. The potentials have no explicit long-range electrostatics. PET-MAD's energies favour large dipoles more than r²SCAN's do, so it probably exaggerates differences between layers. The slab's free faces can set its gap. The melt's height is fixed by an assumed volume for each oxide, which the added thickness mostly repeats.", "note": "This is one small glass. Its step scatters from glass to glass by 0.6 to 1.2 V, depending on the layer, so only the mean of many is a prediction. A state's shares are as the DFT code divides it among the atoms, and another division would give other shares.", "zero_of_the_shifts": "The blank only adds HfO₂ to HfO₂, which should shift nothing, yet its vacuum step lies 0.26 ± 0.05 V from that of the stack with no layer, for an unknown cause. So the zero of these shifts is unsure by about that much, and those from the blank were mostly more negative than the measured ones. This layer's mean shift is negative from the blank and positive from the stack with no layer, so the calculation doesn't show which way it moves a threshold.", "threshold_shift_of_all_cells_V": {"mean": -0.193, "standard_error": 0.07, "cells": 127, "mean_from_the_stack_with_no_layer": 0.063}, "r2SCAN": {"vacuum_step_hafnia_less_silica_eV": -0.916, "slab_gap_eV": 4.219, "highest_filled_state_shares": {"O": 0.96, "Si": 0.0, "Hf": 0.04, "Ge": 0.0, "Mg": 0.0}, "lowest_empty_state_shares": {"O": 0.61, "Si": 0.06, "Hf": 0.06, "Ge": 0.23, "Mg": 0.03}, "threshold_shift_V": -0.467, "largest_force_left_eV_per_angstrom": 0.071, "dopants": {"Ge": {"effective_coordination_number": 3.93, "oxygen_bond_angstrom": 1.751, "share_of_its_oxygens_on_Si": 0.38, "share_of_its_oxygens_on_Hf": 0.43}, "Mg": {"effective_coordination_number": 3.62, "oxygen_bond_angstrom": 1.987, "share_of_its_oxygens_on_Si": 0.62, "share_of_its_oxygens_on_Hf": 0.38}}, "Si_O_Si_bridges": 43, "oxygens_on_one_Si": 10, "O_O_bonds": 0}, "structure_from_the_learned_potentials": {"cell_angstrom": [10.5, 10.5, 29.0], "elements": "O O O O O O O O Si O Si O O O Si O Si O O Si O Si O O Si Si Si O O O Si O O O Si O Si O O O Si O O O O O O O O Si Si Si Si O Si O O O O Si O O Si O Si O Si O O O Si Si Hf O O Hf Hf O O O O Hf O O O O O Hf O Hf O O O O Hf O O Hf O Hf O Hf O O O O O O Hf O O O O Hf Hf Hf O Hf O O Hf O O O Hf O Hf O O O Hf Hf O O Hf O Hf O O O Hf O Hf O Ge O O Ge O Mg O Ge O O Ge O Ge O Ge O O O O O O Mg", "tags": "0010101011011011001010000001111001010101011010001010001011110011101010112121222212122121111211212112121222112222121121221121221221221121111212111111111111111111111111", "positions_angstrom": [[5.346, 7.885, 5.64], [6.791, 5.822, 6.04], [6.83, 10.148, 10.741], [0.037, 2.566, 6.856], [8.202, 7.376, 15.02], [3.437, 4.273, 8.274], [7.914, 3.381, 12.868], [1.665, 0.792, 5.887], [2.252, 0.909, 12.21], [7.896, 1.971, 10.482], [1.586, 2.216, 6.65], [7.724, 4.556, 10.424], [3.34, 10.359, 11.633], [2.336, 8.826, 7.386], [7.858, 0.513, 9.763], [1.653, 3.519, 9.984], [7.77, 0.373, 6.488], [4.191, 5.452, 6.016], [10.103, 2.133, 14.107], [1.474, 7.513, 7.862], [8.292, 0.397, 15.163], [8.383, 5.905, 6.31], [7.542, 0.557, 8.084], [5.347, 9.317, 7.836], [9.937, 8.491, 6.1], [5.214, 8.133, 8.95], [2.143, 9.734, 6.025], [9.967, 3.459, 11.432], [2.567, 7.727, 11.858], [3.915, 8.523, 9.811], [10.236, 10.07, 11.465], [5.153, 6.782, 8.035], [8.458, 3.424, 8.175], [5.408, 3.131, 12.36], [2.932, 2.97, 9.089], [3.588, 4.829, 11.62], [5.375, 6.476, 6.438], [7.471, 7.956, 12.514], [8.534, 5.994, 7.935], [5.104, 8.577, 12.11], [9.028, 3.075, 6.677], [0.338, 0.01, 15.633], [10.089, 5.083, 9.469], [8.937, 9.77, 6.189], [0.966, 5.777, 11.523], [9.098, 7.178, 5.563], [3.725, 9.862, 5.584], [1.899, 6.135, 7.082], [9.281, 10.309, 10.164], [8.52, 4.809, 9.045], [6.556, 8.657, 11.36], [2.922, 4.879, 6.844], [5.168, 9.394, 6.207], [10.449, 7.977, 7.554], [7.002, 7.176, 13.908], [0.84, 8.941, 5.32], [6.441, 7.812, 9.972], [0.958, 0.618, 11.262], [9.674, 10.286, 12.992], [0.488, 4.418, 10.613], [6.382, 10.398, 5.774], [2.355, 1.893, 8.036], [3.703, 8.838, 11.377], [4.099, 2.574, 10.116], [9.766, 0.57, 14.441], [8.192, 1.866, 5.98], [3.996, 3.314, 11.609], [2.261, 3.598, 6.052], [1.572, 7.268, 9.442], [8.988, 4.465, 5.825], [1.199, 7.324, 10.986], [8.335, 3.288, 11.321], [3.93, 2.298, 23.254], [0.332, 7.619, 16.054], [2.641, 4.052, 23.624], [5.476, 7.376, 18.314], [1.265, 4.05, 22.154], [0.143, 9.301, 21.858], [7.922, 5.794, 21.664], [7.917, 9.295, 21.663], [4.01, 7.586, 19.698], [3.927, 9.298, 23.255], [5.881, 8.115, 14.702], [5.396, 5.799, 21.857], [5.081, 7.548, 23.676], [6.748, 7.535, 20.04], [2.669, 9.299, 21.672], [5.374, 4.053, 18.545], [1.461, 4.09, 19.957], [0.3, 4.195, 18.021], [6.737, 4.032, 20.072], [7.887, 7.547, 23.616], [3.955, 4.034, 19.962], [4.211, 5.643, 18.034], [1.264, 7.551, 22.156], [6.883, 8.773, 17.824], [2.636, 0.549, 23.626], [2.768, 9.236, 19.585], [2.99, 0.693, 16.335], [3.933, 5.798, 23.252], [9.442, 0.563, 19.837], [6.516, 4.05, 22.149], [3.718, 6.24, 14.518], [10.328, 7.551, 23.68], [5.083, 4.049, 23.677], [2.639, 7.552, 23.628], [9.431, 9.313, 17.946], [8.426, 3.689, 15.688], [9.176, 9.298, 23.247], [2.673, 5.802, 21.671], [0.145, 2.301, 21.858], [5.392, 9.301, 21.859], [6.536, 5.66, 13.647], [9.177, 2.3, 23.248], [7.409, 2.061, 16.176], [0.102, 0.487, 18.23], [5.079, 0.55, 23.679], [2.64, 2.429, 19.572], [7.886, 0.551, 23.612], [10.326, 0.55, 23.676], [0.233, 7.657, 18.118], [6.731, 2.642, 17.955], [7.888, 4.052, 23.625], [1.418, 5.865, 18.111], [6.509, 0.55, 22.147], [7.919, 2.308, 21.664], [8.024, 9.251, 19.461], [0.148, 5.802, 21.863], [10.33, 4.048, 23.678], [1.727, 0.558, 19.999], [1.262, 0.55, 22.154], [9.177, 5.798, 23.25], [0.698, 3.822, 16.124], [9.431, 5.876, 17.34], [6.511, 7.55, 22.146], [4.124, 2.346, 18.08], [2.842, 5.831, 19.555], [6.888, 0.508, 19.957], [4.241, 10.276, 18.756], [2.671, 2.296, 21.672], [8.109, 5.747, 19.506], [5.393, 2.301, 21.859], [8.066, 2.131, 19.479], [6.686, 5.712, 18.095], [2.078, 10.27, 15.202], [9.023, 1.684, 17.597], [1.814, 0.568, 13.696], [4.444, 0.739, 17.324], [0.144, 8.474, 11.358], [2.835, 5.939, 12.889], [6.007, 3.061, 15.056], [9.971, 3.679, 14.926], [1.482, 7.568, 19.988], [9.205, 4.014, 19.294], [9.63, 6.47, 15.62], [10.001, 5.354, 14.279], [4.118, 7.727, 15.205], [1.478, 9.331, 18.034], [6.386, 3.885, 13.597], [4.314, 8.156, 16.857], [2.912, 8.872, 14.597], [1.161, 2.303, 18.204], [9.263, 7.397, 19.562], [2.824, 2.395, 12.302], [5.893, 0.52, 16.397], [7.049, 9.376, 15.974]]}, "structure_after_r2SCAN": {"cell_angstrom": [10.5, 10.5, 29.0], "elements": "O O O O O O O O Si O Si O O O Si O Si O O Si O Si O O Si Si Si O O O Si O O O Si O Si O O O Si O O O O O O O O Si Si Si Si O Si O O O O Si O O Si O Si O Si O O O Si Si Hf O O Hf Hf O O O O Hf O O O O O Hf O Hf O O O O Hf O O Hf O Hf O Hf O O O O O O Hf O O O O Hf Hf Hf O Hf O O Hf O O O Hf O Hf O O O Hf Hf O O Hf O Hf O O O Hf O Hf O Ge O O Ge O Mg O Ge O O Ge O Ge O Ge O O O O O O Mg", "tags": "0010101011011011001010000001111001010101011010001010001011110011101010112121222212122121111211212112121222112222121121221121221221221121111212111111111111111111111111", "positions_angstrom": [[5.346, 7.885, 5.64], [6.791, 5.822, 6.04], [6.842, 10.113, 10.764], [0.037, 2.566, 6.856], [8.143, 7.085, 14.926], [3.437, 4.273, 8.274], [7.854, 3.232, 12.829], [1.665, 0.792, 5.887], [2.169, 0.807, 12.173], [7.949, 1.907, 10.449], [1.586, 2.216, 6.65], [7.723, 4.511, 10.42], [3.28, 10.301, 11.571], [2.336, 8.826, 7.386], [7.855, 0.454, 9.745], [1.629, 3.488, 9.957], [7.77, 0.373, 6.488], [4.191, 5.452, 6.016], [9.994, 1.832, 13.98], [1.474, 7.513, 7.862], [8.188, 0.096, 15.036], [8.383, 5.905, 6.31], [7.542, 0.557, 8.084], [5.347, 9.317, 7.836], [9.937, 8.491, 6.1], [5.214, 8.133, 8.95], [2.143, 9.734, 6.025], [9.957, 3.423, 11.438], [2.587, 7.642, 11.826], [3.911, 8.491, 9.8], [10.194, 9.925, 11.377], [5.153, 6.782, 8.035], [8.458, 3.424, 8.175], [5.327, 2.889, 12.383], [2.932, 2.97, 9.089], [3.621, 4.706, 11.575], [5.375, 6.476, 6.438], [7.428, 7.807, 12.47], [8.534, 5.994, 7.935], [5.095, 8.573, 12.102], [9.028, 3.075, 6.677], [0.231, -0.328, 15.491], [10.08, 5.08, 9.49], [8.937, 9.77, 6.189], [1.0, 5.701, 11.524], [9.098, 7.178, 5.563], [3.725, 9.862, 5.584], [1.899, 6.135, 7.082], [9.254, 10.177, 10.075], [8.52, 4.809, 9.045], [6.549, 8.613, 11.361], [2.922, 4.879, 6.844], [5.168, 9.394, 6.207], [10.449, 7.977, 7.554], [6.941, 6.959, 13.816], [0.84, 8.941, 5.32], [6.441, 7.8, 9.956], [0.876, 0.521, 11.227], [9.576, 10.032, 12.879], [0.474, 4.369, 10.61], [6.382, 10.398, 5.774], [2.355, 1.893, 8.036], [3.692, 8.789, 11.365], [4.071, 2.484, 10.097], [9.66, 0.278, 14.336], [8.192, 1.866, 5.98], [3.952, 3.173, 11.604], [2.261, 3.598, 6.052], [1.616, 7.191, 9.418], [8.988, 4.465, 5.825], [1.234, 7.235, 10.955], [8.33, 3.23, 11.299], [3.874, 1.918, 23.112], [0.299, 7.277, 15.914], [2.585, 3.672, 23.482], [5.427, 7.021, 18.197], [1.208, 3.67, 22.012], [0.086, 8.921, 21.715], [7.866, 5.414, 21.521], [7.86, 8.915, 21.521], [3.952, 7.243, 19.562], [3.871, 8.918, 23.112], [5.813, 7.868, 14.623], [5.339, 5.419, 21.714], [5.025, 7.168, 23.533], [6.691, 7.158, 19.898], [2.612, 8.919, 21.529], [5.305, 3.708, 18.394], [1.402, 3.714, 19.809], [0.242, 3.825, 17.881], [6.67, 3.668, 19.927], [7.83, 7.167, 23.473], [3.89, 3.673, 19.808], [4.151, 5.313, 17.896], [1.208, 7.171, 22.014], [6.816, 8.447, 17.71], [2.58, 0.169, 23.483], [2.708, 8.885, 19.441], [2.872, 0.379, 16.245], [3.876, 5.418, 23.11], [9.379, 0.198, 19.716], [6.46, 3.67, 22.007], [3.647, 5.977, 14.479], [10.271, 7.171, 23.537], [5.027, 3.669, 23.534], [2.582, 7.172, 23.485], [9.379, 8.94, 17.828], [8.427, 3.359, 15.677], [9.119, 8.918, 23.104], [2.616, 5.422, 21.528], [0.089, 1.921, 21.716], [5.335, 8.921, 21.717], [6.444, 5.467, 13.508], [9.121, 1.92, 23.105], [7.342, 1.75, 16.079], [0.037, 0.116, 18.115], [5.022, 0.17, 23.536], [2.578, 2.055, 19.422], [7.829, 0.171, 23.47], [10.269, 0.17, 23.534], [0.181, 7.288, 17.991], [6.649, 2.264, 17.851], [7.832, 3.672, 23.482], [1.36, 5.49, 17.98], [6.452, 0.17, 22.004], [7.863, 1.928, 21.521], [7.971, 8.884, 19.332], [0.092, 5.422, 21.721], [10.274, 3.668, 23.536], [1.639, 0.188, 19.857], [1.206, 0.17, 22.012], [9.121, 5.418, 23.107], [0.691, 3.486, 15.979], [9.382, 5.536, 17.194], [6.455, 7.17, 22.004], [4.037, 2.042, 17.898], [2.785, 5.473, 19.413], [6.822, 0.133, 19.818], [4.139, 10.015, 18.655], [2.614, 1.916, 21.53], [8.046, 5.371, 19.368], [5.336, 1.921, 21.716], [7.996, 1.757, 19.354], [6.634, 5.356, 17.946], [1.979, 9.972, 15.094], [8.935, 1.29, 17.472], [1.772, 0.379, 13.642], [4.354, 0.422, 17.184], [0.14, 8.351, 11.269], [2.8, 5.79, 12.823], [5.975, 2.893, 15.044], [9.924, 3.367, 14.821], [1.425, 7.206, 19.838], [9.14, 3.643, 19.14], [9.568, 6.154, 15.493], [9.912, 5.03, 14.157], [4.053, 7.475, 15.131], [1.427, 8.965, 17.884], [6.319, 3.697, 13.567], [4.259, 7.896, 16.78], [2.844, 8.602, 14.476], [1.087, 1.934, 18.065], [9.208, 7.009, 19.423], [2.713, 2.305, 12.259], [5.793, 0.216, 16.243], [6.972, 9.094, 15.878]]}, "run_times": ["melt and quench of 2 cells with the learned potential PET-MAD, 64 runs (166 atoms): 1,960 to 6,501 s each on 4 vCPUs (AMD EPYC, Intel Xeon).", "r²SCAN relaxation, 128 runs (166 atoms): 92 to 930 s each on 16 vCPUs (AMD EPYC, Intel Xeon).", "HSE06 single point, 4 runs (166 atoms): 463 to 975 s each on 16 vCPUs (AMD EPYC, Intel Xeon)."]}